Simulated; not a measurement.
{"material": "amorphous W₆₀Si₂₀N₂₀", "nominal_atomic_percent": {"N": 20, "Si": 20, "W": 60}, "how_its_cells_were_made": "The learned potential PET-MAD-S 1.6 cooled 6 melts of about 100 atoms (starting temperature 3800 to 4300 K) at 84 to 95 K/ps, with its pressure corrected to DFT's, to 45% of their starting temperature, and then to 300 K in a few ps. VASP, in r²SCAN at one k-point, without spin, then relaxed each glass's atoms and volume at 0 K. Springs keep nitrogen atoms from pairing while a cell is hot, so a real melt might lose that nitrogen as gas. So fast a quench leaves more disorder than a real glass has, and the composition may really crystallise or unmix. A quench can leave far fewer Si–N bonds than a sputtered film has.", "cells": 6, "density": {"method": "The volume that VASP's r²SCAN gave after the learned potential's quench.", "known_error": "Against 31 measured amorphous metals it was 3% high on average, and its root-mean-square error in a change was 9%.", "g_per_cm3": 14.1}, "resistivity": {"method": "Calculated by the Kubo–Greenwood formula, in r²SCAN without spin, by our plane-wave PAW DFT code, at 500 eV on a shifted 3×3×3 mesh. The formula's delta function is broadened to a half-width of 0.1 eV at 1/e of its height. The cells' conductivities are averaged over the axes and then over the cells. The structure is VASP's relaxed one, with no thermal motion, so the temperature enters only by the Fermi function. Spin–orbit coupling, localisation beyond the cell, and a real sample's impurities, voids and surfaces are left out.", "known_error": "It narrowly missed our bar on 93 measured amorphous metals with under 40% of Mn, Fe and Co. It was about 10% low on average, and the root-mean-square error of the logarithm was 26% (32% among films), against 53% for one constant. By a split made afterwards, the 71 that are based on transition metals give 21% against 28%, with 83% of clearly different pairs in the right order, where our bar is 85%. All ten that measure over 300 µΩ cm came out at 0.4 to 0.7 of that. Only one of the 93 held nitrogen, and none was a boride or phosphide of an early transition metal.", "numerical_tests": "In tests on other cells, a 4×4×4 mesh moved seven resistivities by −2 to +7%. In PBEsol, 200 atoms moved three glasses' by about 1%, and raised a better conductor's by 19%. Our own sum on VASP's matrix elements agreed within 3% in three cells, in r²SCAN and PBEsol.", "cautions": ["Some of these results are doubtful; see the notes after them."], "at_300_k_microohm_cm": 231.0, "its_standard_error_over_the_cells": 10.0, "by_cell_microohm_cm": {"1": 197.0, "2": 239.0, "3": 254.0, "4": 262.0, "5": 227.0, "6": 219.0}, "at_other_broadenings_microohm_cm": {"0.05 eV": 253.0, "0.2 eV": 211.0, "0.4 eV": 194.0}, "notes_on_the_results": {"cautions": ["In cells 1, 2, 3, 4, 5 and 6, the program found no broadening at which the conductivity is level at 300 K.", "The ten checked alloys that were calculated at over 200 µΩ cm came out at 0.5 to 1.4 of their measured values, and mostly too low."]}}, "thermal_conductivity": {"method": "The electrons' part is from the same Kubo–Greenwood sums, in r²SCAN without spin, by our plane-wave PAW DFT code. The vibrations' part is by the harmonic theory of Allen and Feldman, in r²SCAN without spin, by our plane-wave PAW DFT code. That relaxed the atoms of cells 1 and 2 again, and found the force constants by perturbation theory, at 500 eV and Γ with the levels smeared by 0.2 eV. They were interpolated to 4×4×4 wavevectors, and the theory's delta function was given a standard deviation of 0.57 to 0.58 meV. The structure is frozen at every temperature. Anharmonicity and the long free paths of sound waves are left out.", "known_error": "It failed our check on 17 totals from laboratories, with a root-mean-square error of the logarithm of 44%, against 42% for a guess from one resistivity for all. Without one paper's three Fe–Sn films, whose values are indirect, those are 27 and 39%. By a split made afterwards, the seven non-magnetic ones, all bulk glasses of Zr or Pd, give 9 and 15%, but are too few to judge by. The electrons' part has the resistivity's error. In five non-magnetic glasses the vibrations' part was 0.4 to 0.8 of what the measured total leaves after the Wiedemann–Franz law. Only room temperature was compared.", "cautions": ["Some of these results are doubtful; see the notes after them."], "total_at_300_k_w_per_m_k": 3.71, "electrons_part_at_300_k_w_per_m_k": 3.23, "their_lorenz_number_v2_per_k2": 2.48e-08, "vibrations_part_at_300_k_w_per_m_k": 0.48, "total_by_temperature_w_per_m_k": {"100 K": 1.45, "150 K": 2.03, "200 K": 2.58, "250 K": 3.14, "300 K": 3.71, "400 K": 4.87, "500 K": 6.07, "600 K": 7.31}, "notes_on_the_results": {"cautions": ["In cell 2, some interpolated modes away from Γ are imaginary, and are left out."]}}, "thermopower": {"method": "The same Kubo–Greenwood sums, in r²SCAN without spin, by our plane-wave PAW DFT code.", "known_error": "It isn't converged in the mesh or the broadening, and halving or doubling that flipped its sign in about a third of 270 alloys. In three papers' nine glasses, eight of them based on Ca or Ga, its sign was right, and its root-mean-square error was 4 µV/K, against 6 for guessing zero. It didn't follow their changes with composition.", "at_300_k_microvolt_per_k": -1.0, "its_standard_error_over_the_cells": 2.0, "at_other_broadenings_microvolt_per_k": {"0.05 eV": -6.1, "0.2 eV": -0.6}}, "density_of_states": {"method": "Our sums over the same levels, in r²SCAN without spin, by our plane-wave PAW DFT code, each broadened by exp(−x²/s²) with s = 0.15 eV, and counting both spins.", "known_error": "It wasn't checked against measurements. A measured Sommerfeld coefficient is larger than the bare one, by the electrons' coupling to vibrations and spins.", "at_the_fermi_level_per_ev_and_atom": 0.43, "bare_sommerfeld_coefficient_mj_per_k2_and_mole_of_atoms": 1.0, "by_depth_below_the_fermi_level_per_ev_and_atom": {"0.5 eV": 0.5, "1 eV": 0.56, "1.5 eV": 0.62, "2 eV": 0.67, "2.5 eV": 0.73, "3 eV": 0.75, "3.5 eV": 0.71, "4 eV": 0.62, "4.5 eV": 0.55, "5 eV": 0.52, "5.5 eV": 0.47, "6 eV": 0.45, "6.5 eV": 0.46, "7 eV": 0.49, "7.5 eV": 0.43, "8 eV": 0.34}}, "thermodynamics": {"method": "Our harmonic sums over the modes of cells 1 and 2, in r²SCAN without spin, by our plane-wave PAW DFT code, at constant volume and with no part for electrons or spins.", "known_error": "They weren't checked against measurements. They leave out anharmonicity, expansion, the glass transition and the configurational entropy.", "heat_capacity_j_per_g_k": {"100 K": 0.104, "150 K": 0.135, "200 K": 0.155, "250 K": 0.169, "300 K": 0.178, "400 K": 0.19, "500 K": 0.196, "600 K": 0.2}, "vibrational_entropy_at_300_k_j_per_k_and_mole_of_atoms": 28.1, "zero_point_energy_mev_per_atom": 48.8}, "run_times": ["r²SCAN ground state and Kubo–Greenwood sums in our DFT code, 6 runs (100 atoms): 151 to 195 s each on 16 vCPUs (AMD EPYC).", "r²SCAN relaxation, perturbation theory and Allen–Feldman sums in our DFT code, 2 runs (100 atoms): 523 to 550 s each on 16 vCPUs (AMD EPYC)."]}